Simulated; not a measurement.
{"material": "amorphous Al₇₁Na₂₉ oxide", "family": "silicate glasses and oxynitrides", "design": {"base": "Al", "second": "Na", "second_percent": 29, "third": null, "third_percent": 0, "fourth": null, "fourth_percent": 0, "nitrogen": 0}, "nominal_atomic_percent": {"Al": 32.13, "Na": 13.12, "O": 54.75}, "method": "One cell of this glass, which learned potentials quenched from the melt and DFT then relaxed. One cell's values scatter about the glass's. Springs kept the hot anions from pairing. So fast a quench leaves more disorder than a real glass has, and the composition may really crystallise or unmix. VASP then calculated the cells in r²SCAN+rVV10 at one k-point, without spin. A cell counts as relaxed if no force is over 0.15 eV/Å. A learned potential proposes how the ions follow a strain or a field, and directions in which it slides are pinned. That can leave one cell's modulus a fifth too high. The moduli are Voigt's averages, an upper bound. Neighbours are counted within 1.32 times the cation's usual distance to its three nearest anions, and their means are over the cations. The mean bond length averages each kind of bond's median. The formation energy is from the elements' crystals and molecules, whose runs had their own cutoff and k-meshes, with no correction. The electrons' responses are plain r²SCAN's. The spectrum is of independent electrons on a finer mesh, with the empty bands raised by HSE06's shift. Tauc's line is fitted where α is 30,000 to 200,000 per cm, and no gap is given where it ends well below the cells' lowest transitions. The index is at 633 nm, from ε∞ in a finite field, with that spectrum's dispersion.", "check_against_measurements": {"summary": "Against measurements on dense films and bulk glasses of oxides and oxynitrides, this method's mean error, and its root-mean-square error in a change, were: density 1% low and 5% (45 cases); Young's modulus 18% low and 21% (29 cases); index 1% high and 3% (34 cases); dielectric constant κ 3% low and 37% (76 cases); Tauc gap 13% low and 23% (31 cases, and 1 with no value). Over amorphous materials of all sorts, they were 1% high and 2% for 50 bond lengths, and 1% high and 13% for 53 coordination numbers. No formation energy or thermal conductivity was compared.", "properties": {"density": {"bar": "met", "least_change_taken_as_resolved": "12%"}, "Young's modulus": {"bar": "missed, with an error in a change of 21% (23% among films), against a bar of 11% and 64% for predicting no change", "least_change_taken_as_resolved": "26%"}, "refractive index": {"bar": "missed, with an error in a change of 4.1% among films, against a bar of 3.5% and 19% for predicting no change", "least_change_taken_as_resolved": "7%"}, "dielectric constant κ": {"bar": "missed, with an error in a change of 37% (45% among films), against a bar of 15% and 90% for predicting no change", "least_change_taken_as_resolved": "57%"}, "Tauc gap": {"bar": "missed, with an error in a change of 23%, against a bar of 9% and 39% for predicting no change", "least_change_taken_as_resolved": "26%"}, "mean bond length": {"bar": "missed, with an error in a change of 2.7% among films, against a bar of 2% and 22% for predicting no change", "least_change_taken_as_resolved": "4%"}, "mean coordination number": {"bar": "missed, with an error in a change of 13% (15% among films), against a bar of 10% and 69% for predicting no change", "least_change_taken_as_resolved": "17%"}}}, "atoms_in_the_cell": {"Al": 31, "Na": 13, "O": 53}, "density_g_per_cm3": 2.706, "youngs_modulus_gpa": 100.442, "mean_coordination": 4.432, "mean_bond_length_angstrom": 1.973, "formation_energy_ev_per_atom": -2.978, "static_dielectric_constant": 6.914, "refractive_index": 1.582, "tauc_gap_ev": 5.108, "bulk_modulus_gpa": 74.269, "shear_modulus_gpa": 39.402, "electronic_dielectric_constant": 2.463, "hse06_gap_between_levels_at_gamma_ev": 5.232, "failures": [], "structure_from_the_learned_potential": {"cubic_cell_side_angstrom": 10.697, "positions_angstrom": {"Al": [[2.053, 3.992, 4.801], [2.184, 9.891, 9.01], [8.72, 4.691, 5.393], [6.277, 2.416, 9.059], [1.268, 4.448, 10.044], [0.128, 4.037, 7.019], [8.683, 8.349, 1.071], [3.274, 7.089, 0.076], [7.448, 3.128, 6.874], [5.967, 5.881, 5.858], [9.486, 2.851, 9.605], [1.333, 1.55, 0.312], [7.422, 10.57, 10.504], [1.178, 7.778, 2.189], [7.372, 6.865, 3.432], [3.763, 1.422, 3.908], [6.266, 3.616, 3.838], [9.986, 10.435, 9.665], [9.662, 8.731, 4.032], [7.256, 8.882, 5.581], [1.5, 7.07, 8.713], [10.073, 6.452, 0.028], [6.177, 0.921, 5.139], [3.124, 6.984, 6.057], [7.19, 2.761, 0.965], [3.149, 10.085, 1.322], [1.141, 0.1, 3.216], [5.677, 7.846, 0.821], [0.548, 6.019, 4.698], [7.074, 0.016, 7.833], [3.232, 10.115, 5.779]], "Na": [[4.606, 5.003, 8.712], [1.835, 4.309, 2.069], [8.904, 6.917, 7.535], [6.675, 5.348, 0.534], [4.181, 2.527, 1.072], [6.038, 10.38, 2.475], [9.347, 0.982, 1.93], [0.363, 9.078, 6.617], [4.15, 6.638, 3.345], [4.93, 8.181, 8.259], [9.232, 1.278, 5.244], [9.452, 4.408, 2.278], [3.546, 2.14, 7.114]], "O": [[7.425, 5.136, 6.641], [7.177, 1.033, 1.095], [4.481, 0.637, 5.518], [10.564, 1.408, 9.958], [6.142, 0.629, 9.236], [4.165, 8.731, 0.975], [4.969, 6.71, 10.352], [2.434, 0.176, 10.52], [2.406, 5.743, 9.594], [6.968, 10.224, 4.494], [3.871, 0.613, 2.305], [10.513, 7.792, 1.116], [1.807, 9.422, 2.275], [2.379, 5.812, 4.91], [3.48, 8.491, 5.259], [8.381, 6.771, 0.278], [0.487, 9.653, 8.761], [5.9, 3.238, 10.518], [2.136, 3.073, 0.009], [5.423, 4.987, 4.472], [6.602, 9.204, 7.165], [7.219, 1.231, 6.561], [10.255, 10.362, 3.814], [1.738, 7.298, 7.049], [9.368, 3.251, 6.47], [8.823, 3.144, 0.478], [0.919, 1.325, 1.98], [10.55, 6.774, 9.091], [6.892, 3.842, 2.256], [8.421, 8.254, 2.861], [0.371, 7.563, 3.829], [5.566, 1.984, 3.846], [1.687, 3.502, 6.444], [6.125, 6.933, 2.218], [4.59, 6.365, 6.844], [2.245, 0.383, 4.561], [2.608, 8.241, 9.546], [7.571, 3.251, 4.96], [0.074, 3.877, 8.804], [0.21, 5.036, 0.595], [0.55, 4.436, 3.9], [9.02, 8.618, 5.656], [5.677, 3.128, 7.593], [6.911, 9.015, 0.475], [8.56, 5.68, 3.942], [2.457, 6.717, 1.618], [10.273, 5.562, 6.127], [9.192, 9.974, 0.468], [2.863, 10.353, 7.488], [3.053, 3.026, 3.799], [8.433, 10.504, 8.897], [6.615, 7.349, 4.997], [8.007, 2.742, 8.641]]}}, "structure_relaxed_by_dft": {"cubic_cell_side_angstrom": 10.677, "positions_angstrom": {"Al": [[2.072, 4.019, 4.796], [2.188, 9.856, 8.965], [8.723, 4.687, 5.401], [6.245, 2.414, 9.062], [1.298, 4.438, 10.05], [0.147, 4.047, 7.027], [8.675, 8.319, 1.07], [3.277, 7.073, 0.044], [7.438, 3.142, 6.89], [5.96, 5.888, 5.864], [9.476, 2.846, 9.596], [1.353, 1.509, 0.248], [7.416, 10.541, 10.492], [1.197, 7.767, 2.18], [7.343, 6.866, 3.433], [3.764, 1.434, 3.895], [6.278, 3.627, 3.84], [9.972, 10.392, 9.636], [9.642, 8.734, 4.016], [7.237, 8.883, 5.573], [1.498, 7.049, 8.667], [10.075, 6.419, 0.042], [6.176, 0.958, 5.127], [3.127, 7.001, 6.023], [7.187, 2.741, 0.986], [3.17, 10.075, 1.304], [1.152, 0.116, 3.184], [5.676, 7.823, 0.81], [0.543, 6.028, 4.704], [7.054, 0.017, 7.827], [3.235, 10.121, 5.75]], "Na": [[4.578, 4.996, 8.678], [1.422, 3.675, 2.124], [8.909, 6.939, 7.511], [6.645, 5.325, 0.514], [4.166, 2.688, 1.219], [6.028, 10.35, 2.469], [9.344, 0.979, 1.92], [0.387, 9.096, 6.566], [4.102, 6.472, 3.273], [4.924, 8.172, 8.275], [9.204, 1.294, 5.239], [9.31, 4.521, 2.23], [3.506, 2.125, 7.132]], "O": [[7.412, 5.134, 6.649], [7.179, 1.013, 1.112], [4.476, 0.671, 5.499], [10.552, 1.39, 9.909], [6.133, 0.625, 9.237], [4.195, 8.749, 0.922], [4.973, 6.687, 10.315], [2.436, 0.144, 10.476], [2.412, 5.728, 9.55], [6.952, 10.23, 4.489], [3.866, 0.637, 2.289], [10.499, 7.772, 1.122], [1.809, 9.425, 2.243], [2.379, 5.826, 4.883], [3.483, 8.504, 5.226], [8.38, 6.711, 0.318], [0.491, 9.624, 8.715], [5.887, 3.22, 10.535], [2.155, 3.035, 10.663], [5.418, 4.976, 4.488], [6.582, 9.187, 7.159], [7.198, 1.244, 6.569], [10.245, 10.362, 3.785], [1.729, 7.302, 7.003], [9.363, 3.258, 6.486], [8.831, 3.103, 0.504], [0.933, 1.351, 1.939], [10.538, 6.751, 9.084], [6.906, 3.853, 2.26], [8.396, 8.246, 2.857], [0.373, 7.564, 3.82], [5.558, 2.01, 3.824], [1.715, 3.535, 6.448], [6.098, 6.911, 2.218], [4.577, 6.381, 6.836], [2.247, 0.396, 4.534], [2.626, 8.214, 9.48], [7.567, 3.24, 4.971], [0.09, 3.865, 8.81], [0.225, 4.999, 0.621], [0.513, 4.42, 3.956], [9.004, 8.626, 5.642], [5.653, 3.133, 7.594], [6.932, 8.968, 0.458], [8.527, 5.687, 3.963], [2.478, 6.747, 1.583], [10.255, 5.574, 6.142], [9.193, 9.944, 0.47], [2.86, 10.359, 7.454], [3.021, 3.022, 3.765], [8.416, 10.476, 8.882], [6.6, 7.348, 4.998], [7.982, 2.753, 8.65]]}}, "run_times": ["melt and quench on the learned potential PET-MAD-S 1.6 (with VASP's single points, to correct its pressure), 6 runs (97 to 102 atoms): 6,674 to 14,205 s each on 4 vCPUs (AMD EPYC).", "r²SCAN+rVV10 relaxation in VASP, 6 runs (97 to 102 atoms): 423 to 806 s each on 16 vCPUs (AMD EPYC).", "r²SCAN response to a field in VASP, 4 runs (97 to 102 atoms): 580 to 1,418 s each on 16 vCPUs (AMD EPYC, Intel Xeon).", "r²SCAN+rVV10 force constants in VASP, 4 runs (97 to 102 atoms): 697 to 1,181 s each on 16 vCPUs (AMD EPYC, Intel Xeon).", "r²SCAN+rVV10 elastic constants in VASP, 6 runs (97 to 102 atoms): 1,290 to 1,958 s each on 16 vCPUs (AMD EPYC, Intel Xeon).", "HSE06 levels in VASP, 4 runs (97 to 102 atoms): 115 to 152 s each on 16 vCPUs (AMD EPYC, Intel Xeon).", "r²SCAN optical spectrum in VASP, 4 runs (97 to 102 atoms): 478 to 687 s each on 16 vCPUs (AMD EPYC)."]}